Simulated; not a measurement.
{"formula": "Sc6SbAs2Se3", "space_group": "C2/m", "property": "optical response and colour of a metal", "method": {"name": "r²SCAN", "program": "dft", "known_error": "In our tests on 21 metals, its reflectance near 633 nm missed the measured one by 4 percentage points in the median, but by 19 to 28 in copper, TiN and AuAl₂, and in an earlier test by 38 in VN."}, "notes": ["The spectrum is that of independent particles, without local fields or spin–orbit coupling. The free electrons' damping isn't calculated, but taken as 0.1 eV. The transitions between bands are smeared by 0.1 eV, and their lifetimes, which would smooth peaks and dips, are left out.", "A reflectance is a flat surface's at normal incidence, and the colour is that of its mirror reflection in daylight. They and ε are means over polarisations. The film is free-standing and has that mean ε, and the sunlight is AM1.5G. The sphere is far smaller than the wavelength, and a value for a range is a mean over photon energy.", "The lowest plasmon is taken as the first energy at which ε₁ rises through zero with an ε₂ under 2, or under 5 if that zero is sharp. The strongest peak of energy loss can lie far higher. Over 8 eV ε₁ often grazes zero, so the plasmon can be many eV wide, and another zero could have counted. Its energy hasn't been tested against measurement."], "structure": {"cell": {"a": 17.093, "b": 3.909, "c": 7.872, "beta": 103.22}, "sites": [["Sc", "4i", 0.1715, 0, 0.5763], ["Sc", "4i", 0.1719, 0, 0.1014], ["Sc", "4i", 0.4949, 0, 0.7363], ["Sb", "2a", 0, 0, 0], ["As", "4i", 0.3328, 0, 0.6643], ["Se", "2c", 0, 0, 0.5], ["Se", "4i", 0.3353, 0, 0.1664]], "relaxed_in": "r²SCAN", "starting_structure": "a calculated one from the Alexandria database"}, "values": {"unscreened_plasma_energy_of_free_electrons_eV": 3.64, "least_unscreened_plasma_energy_over_polarisations_eV": 2.99, "polarisation_of_plasmon_and_onset": "in the direction in which the crystal conducts best", "lowest_plasmon_eV": 17.63, "interband_onset_eV": null, "reflectance_percent": {"450 nm": 33, "550 nm": 30, "633 nm": 29, "650 nm": 29}, "permittivity_at_633_nm": {"ε1": 5.6, "ε2": 6.7}, "interband_ε2": {"0.5 eV": 34, "0.75 eV": 8.2, "1 eV": 5.1, "1.25 eV": 3.8, "1.5 eV": 4.8, "2 eV": 6.5, "3 eV": 9.0, "5 eV": 9.0}, "colour_CIELAB": {"L*": 62, "a*": -1, "b*": -4, "C*": 4}, "sunlight_absorbed_by_an_opaque_piece_percent": 59, "daylight_through_a_10_nm_film_percent": 49, "width_of_hyperbolic_range_eV": 0.0, "absorption_of_a_small_sphere_in_water_um2_per_um3": {"400 to 700 nm": 13, "700 to 1350 nm": 15}, "mean_interband_ε2_from_800_to_2500_nm": 8.0}, "ground_state": {"method": "r²SCAN", "program": "dft", "energy_above_hull_meV_per_atom": 28, "magnetic_order": "none"}, "notes_on_the_results": {"notes": ["The free electrons' plasma energy is 3.64 eV (4.0 at 5° from a, 3.8 along b and 3.0 nearly perpendicular to the ab plane). The plasmon is given for light polarised in the direction in which the crystal conducts best. That polarisation's ε₁ first rises through zero at 1.32 eV, but with an ε₂ of 4.0 that is too damped to count as a plasmon. With such a loss a zero counts only if its width is under a fifth of its energy, and this one's width is 0.39 eV. The lowest zero that is sharp, or has little loss, is the plasmon at 17.63 eV.", "Up to 8 eV, the mean ε₂ of the transitions between bands has a local peak of 9.3 at 4.8 eV. For light polarised in the direction in which the crystal conducts best, the ε₂ of the transitions between bands is already over 1 at 0.3 eV, the lowest energy that is looked at, so no onset is given. A clear window, in which it stays under 1 just above the plasmon, is looked for only where the plasmon lies under 5 eV.", "At 633 nm, depending on the polarisation, the reflectance runs from 27 to 31%, a contrast of 4 points.", "Between 0.5 and 5 eV, a small sphere of it in water absorbs with its most prominent peak at 1.20 eV, where its cross-section for each volume is 29 μm² per μm³ and ε is −3.7 + 3.8i for the polarisation that absorbs most. By 5 eV that cross-section has risen further, to 45. The sphere's plasmon needs ε₁ near −3.5 and a small ε₂.", "From 5.43 eV to 6.88 eV, ε₁ is negative for one polarisation and positive for another, and that is the widest of several such stretches. But to count as hyperbolic it has to be larger in size than ε₂ in both, and no such range is 0.05 eV wide. Within that stretch it comes nearest at 5.65 eV, where ε is −0.88 + 7.9i at 50° from a and 0.77 + 7.0i at 37° from c."]}, "run_times": {"this_property": ["r²SCAN single point with independent-particle optics (12 atoms, 270 k-points, 184 bands, k·p interpolation between the k-points): 95 s on 16 vCPUs (AMD EPYC)."]}}